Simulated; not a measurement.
{"formula": "C3H5N5O2", "space_group": "C2/c", "property": "electric field gradients and quadrupole couplings", "method": {"name": "r²SCAN+rVV10", "program": "dft", "known_error": "In our tests on 74 crystals, 83 quadrupole couplings of various elements lay typically 10% from the measured ones, and within 25% four times in five, though small ones can be far off."}, "notes": ["The gradients are for atoms at rest. Vzz is the tensor's principal value of largest size. A coupling is the size of eQVzz/h, for the isotope's tabulated quadrupole moment Q (Stone, IAEA, INDC(NDS)-0833, 2021). A site's number counts its element's sites in the structure's order.", "Our tests had no ²H, and no ¹⁴N in a molecule. Where water or a CH₃, NH₃ or NH₄ group turns, a measured coupling is an average, and can be far smaller.", "The remaining notes are on the crystal's structure and ground state.", "In a crystal of molecules, the gap in r²SCAN+rVV10 was typically 35 to 45% narrower than by G₀W₀ in our tests."], "values": {"sites": {"C1": {"Vzz_1e21_V_per_m2": 1.48, "asymmetry": 0.77}, "C2": {"Vzz_1e21_V_per_m2": 3.6, "asymmetry": 0.66}, "C3": {"Vzz_1e21_V_per_m2": 3.67, "asymmetry": 0.31}, "H1": {"Vzz_1e21_V_per_m2": 3.27, "asymmetry": 0.19, "isotope": "2H", "quadrupole_coupling_size_MHz": 0.226, "highest_NQR_line_MHz": 0.18}, "H2": {"Vzz_1e21_V_per_m2": 3.62, "asymmetry": 0.18, "isotope": "2H", "quadrupole_coupling_size_MHz": 0.25, "highest_NQR_line_MHz": 0.198}, "H3": {"Vzz_1e21_V_per_m2": 1.58, "asymmetry": 0.23, "isotope": "2H", "quadrupole_coupling_size_MHz": 0.109, "highest_NQR_line_MHz": 0.088}, "H4": {"Vzz_1e21_V_per_m2": 2.79, "asymmetry": 0.08, "isotope": "2H", "quadrupole_coupling_size_MHz": 0.193, "highest_NQR_line_MHz": 0.149}, "H5": {"Vzz_1e21_V_per_m2": 2.62, "asymmetry": 0.08, "isotope": "2H", "quadrupole_coupling_size_MHz": 0.181, "highest_NQR_line_MHz": 0.14}, "O1": {"Vzz_1e21_V_per_m2": -14.7, "asymmetry": 0.05, "isotope": "17O", "quadrupole_coupling_size_MHz": 9.1, "highest_NQR_line_MHz": 2.73}, "O2": {"Vzz_1e21_V_per_m2": 12.0, "asymmetry": 0.23, "isotope": "17O", "quadrupole_coupling_size_MHz": 7.42, "highest_NQR_line_MHz": 2.2}, "N1": {"Vzz_1e21_V_per_m2": -8.57, "asymmetry": 0.39, "Vzz_axis": "at 80° to the line to its nearest atom, an H", "isotope": "14N", "quadrupole_coupling_size_MHz": 4.24, "highest_NQR_line_MHz": 3.59}, "N2": {"Vzz_1e21_V_per_m2": 8.38, "asymmetry": 0.6, "Vzz_axis": "at 22° to its shortest bond (to N)", "isotope": "14N", "quadrupole_coupling_size_MHz": 4.14, "highest_NQR_line_MHz": 3.73}, "N3": {"Vzz_1e21_V_per_m2": 6.83, "asymmetry": 0.76, "Vzz_axis": "at 25° to its shortest bond (to N)", "isotope": "14N", "quadrupole_coupling_size_MHz": 3.38, "highest_NQR_line_MHz": 3.17}, "N4": {"Vzz_1e21_V_per_m2": -6.44, "asymmetry": 0.59, "Vzz_axis": "at 88° to its shortest bond (to N)", "isotope": "14N", "quadrupole_coupling_size_MHz": 3.18, "highest_NQR_line_MHz": 2.86}, "N5": {"Vzz_1e21_V_per_m2": -8.88, "asymmetry": 0.57, "Vzz_axis": "at 58° to its shortest bond (to N)", "isotope": "14N", "quadrupole_coupling_size_MHz": 4.39, "highest_NQR_line_MHz": 3.92}}}, "structure": {"cell": {"a": 18.918, "b": 3.853, "c": 15.124, "beta": 92.86}, "sites": [["C", "8f", 0.0833, 0.2275, 0.445], ["C", "8f", 0.1461, 0.2106, 0.7212], ["C", "8f", 0.1839, 0.3383, 0.6413], ["H", "8f", 0.0146, 0.3907, 0.0957], ["H", "8f", 0.0297, 0.1383, 0.3296], ["H", "8f", 0.1596, 0.1949, 0.8488], ["H", "8f", 0.1883, 0.3802, 0.1434], ["H", "8f", 0.2373, 0.2309, 0.6437], ["O", "8f", 0.0945, 0.0228, 0.7168], ["O", "8f", 0.1791, 0.3218, 0.7943], ["N", "8f", 0.0316, 0.2923, 0.3837], ["N", "8f", 0.0887, 0.3668, 0.5262], ["N", "8f", 0.1403, 0.0222, 0.4311], ["N", "8f", 0.1503, 0.2367, 0.5579], ["N", "8f", 0.1819, 0.0341, 0.5033]], "relaxed_in": "r²SCAN+rVV10", "starting_structure": "a measured one from the Crystallography Open Database"}, "ground_state": {"method": "r²SCAN+rVV10", "program": "dft", "energy_above_hull_meV_per_atom": 235, "magnetic_order": "none"}, "notes_on_the_results": {"notes": ["By Löwdin's projections, N1's p orbital along the axis of Vzz holds 1.70 electrons, and the two across it 1.28 each on average; N2's p orbital along the axis of Vzz holds 0.99 electrons, and the two across it 1.42 each on average; N5's p orbital along the axis of Vzz holds 1.47 electrons, and the two across it 1.05 each on average. These counts move charge from anions to cations, so they compare only between sites with like neighbours, and to about 0.03 electron. In our tests such counts followed large changes of a gradient, but not always those of about 10%.", "The remaining notes are on the crystal's structure and ground state.", "Its volume ends 9% smaller and its cell's b ends 13% shorter than in the measured structure from which it began. The calculation leaves out thermal and zero-point expansion."]}, "run_times": {"this_property": ["r²SCAN+rVV10 single point with electric field gradients (60 atoms, 80 k-points): 27 s on 16 vCPUs (Intel Xeon).", "r²SCAN+rVV10 single point (60 atoms, 80 k-points): 71 s on 16 vCPUs (Intel Xeon).", "Together these used 26 vCPU-minutes."]}}